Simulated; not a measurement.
{"formula": "CaFe2(PO4)2(OH)", "space_group": "Pbam", "property": "a calculation that gave no result", "of": {"calculation": "magnetocrystalline anisotropy", "settings": {"functional": "r2SCAN", "self-consistent": false}}, "method": {"name": "magnetocrystalline anisotropy, for the crystal as relaxed in r²SCAN+U (U = 2.5 eV on Fe)", "program": "dft"}, "notes": ["The remaining notes are on the crystal's structure and ground state.", "In our tests on oxides, the gap in r²SCAN with a U missed measured ones by 0.5 eV on average, and was about as often too wide as too narrow.", "r²SCAN+U can choose the wrong magnetic order, or give one to a crystal that really has none."], "structure": {"cell": {"a": 9.552, "b": 10.821, "c": 6.421}, "sites": [["Ca", "4g", 0.0768, 0.2645, 0], ["Fe", "4e", 0, 0, 0.2624], ["Fe", "4h", 0.1608, 0.4447, 0.5], ["H", "4h", 0.1758, 0.118, 0.5], ["P", "4g", 0.2048, 0.5222, 0], ["P", "4h", 0.0877, 0.7554, 0.5], ["O", "4g", 0.1322, 0.0349, 0], ["O", "4g", 0.1475, 0.6517, 0], ["O", "4h", 0.0502, 0.615, 0.5], ["O", "4h", 0.1606, 0.0285, 0.5], ["O", "4h", 0.2524, 0.2736, 0.5], ["O", "8i", 0.0229, 0.8139, 0.3041], ["O", "8i", 0.1584, 0.4411, 0.1873]], "relaxed_in": "r²SCAN+U (U = 2.5 eV on Fe)", "starting_structure": "a measured one from the Crystallography Open Database"}, "ground_state": {"method": "r²SCAN+U", "program": "dft", "energy_above_hull_meV_per_atom": 0, "magnetic_order": "antiferromagnetic"}, "notes_on_the_results": {"notes": ["The anisotropy is not settled, since the spins' response to spin–orbit coupling comes out unstable. An unstable response may be the method's fault, or the calculated collinear order may be no minimum."]}, "run_times": {"this_calculation": ["r²SCAN single point with force-theorem magnetic anisotropy, stopped by an error, 2 runs (120 atoms, 3×3×3 k-mesh, spin-polarised): 42 to 56 min each on 16 vCPUs (AMD EPYC).", "r²SCAN single point with force-theorem magnetic anisotropy, stopped by an error (120 atoms, 3×3×3 k-mesh, spin-polarised): 74 min on 32 vCPUs (AMD EPYC).", "Together these used 66 vCPU-hours."]}}